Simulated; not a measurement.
{"formula": "ZrCr2Al4", "space_group": "I4/mmm", "property": "orbital make-up of the electronic states", "method": {"name": "r²SCAN, with Löwdin's projections of the states", "program": "our DFT code", "known_error": "In our tests on 61 crystals, our DFT code and VASP agreed within 0.05 eV on a centre and 1 point on a share nine times in ten, but another choice of orbitals often changes a share by 10 to 60% of itself, and typically moves a centre by 0.1 eV, or by 0.3 for an early metal's d and 0.7 for a metal's p."}, "notes": ["Our DFT code projects the states on free atoms' orbitals, made orthogonal by Löwdin's method, and our own script averages over energy, so counts and shares are approximate.", "A shell's centre is the mean energy of the middle 80% of its filled states, over all its element's atoms, and its marks are the means around their 10% and 90% points. Its count includes its share of the bonds, so a formally empty shell has one too.", "Energies are from the Fermi level, and states are counted down to −17 eV. A shell may have gaps between its marks, so its centre is a mean and needn't be a level. Weight in a distant band can pull a mark far out, and the centre too.", "Densities of states are of both spins, and are converged to about 5%, except beside narrow peaks and in dips. Those at the Fermi level are averaged over about 0.1 eV, so beside a steep edge they take in its tail.", "The rest of the states lies in shells that aren't named, such as most elements' outer s, or in no orbital, as between the atoms. Most metals' empty p shells aren't projected on, so their neighbours' counts and shares take in part of that weight.", "The remaining notes are on the crystal's structure and ground state.", "r²SCAN puts the magnetic metals Cr, Fe and Co too low in energy beside many of their compounds, so one that has been made can seem unstable, most of all where that element is among its competing phases.", "r²SCAN can give a metal moments that are too large, or that the real one lacks, and can choose the wrong order."], "structure": {"cell": {"a": 6.594, "c": 5.106}, "sites": [["Zr", "2a", 0, 0, 0], ["Cr", "4d", 0, 0.5, 0.25], ["Al", "8h", 0.3046, 0.3046, 0]], "relaxed_in": "r²SCAN", "starting_structure": "a calculated one from the Alexandria database"}, "values": {"filled_shells": {"Zr 4d": {"electrons_per_atom": 3.3, "centre_eV": -1.88, "lower_mark_eV": -5.6, "upper_mark_eV": -0.3}, "Cr 3d": {"electrons_per_atom": 5.1, "centre_eV": -2.53, "lower_mark_eV": -4.3, "upper_mark_eV": -1.0}, "Al 3p": {"electrons_per_atom": 2.3, "centre_eV": -3.57, "lower_mark_eV": -7.3, "upper_mark_eV": -1.1}}, "states_at_the_fermi_level_per_eV_per_atom": 0.16, "mean_states_per_eV_per_atom_in_ranges_from_the_fermi_level": {"−1.5 to 0 eV": 0.48, "−0.3 to 0 eV": 0.4, "0 to 0.3 eV": 0.13, "0 to 1.5 eV": 0.76}, "shares_at_the_fermi_level_percent": {"Cr 3d": 35, "Zr 4d": 34, "Al 3p": 19, "the rest": 12}, "states_at_the_fermi_level_per_eV_per_atom_of_its_element": {"Zr 4d": 0.38, "Cr 3d": 0.2, "Al 3p": 0.055}}, "ground_state": {"method": "r²SCAN", "program": "our DFT code", "energy_above_hull_meV_per_atom": 68, "magnetic_order": "antiferromagnetic"}, "notes_on_the_results": {"notes": ["Within 1.5 eV of the Fermi level the density of states, per eV and atom and averaged over about 0.1 eV, is highest (1.25) at +1.25 eV. Within 1.5 eV of the Fermi level it is lowest (0.099) at +0.10 eV."]}, "run_times": {"this_property": ["Our DFT code, r²SCAN single point with density of states (14 atoms, 252 k-points, 1,300-point k-mesh for the density of states, spin-polarised): 19 s on 16 vCPUs (AMD EPYC)."]}}